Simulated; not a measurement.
{"step": "(CH3)3CNH* → (CH3)3CN* + H*", "face": "Mo(111)", "about": "Part of a network of reactions for the thermal atomic layer deposition of Mo on itself. The slab was cut from the crystal at rev-vdW-DF2's lattice (a = 3.149 Å), and is 9.7 Å thick, with its lowest 50% of atoms held. In rev-vdW-DF2 its surface energy is 8% above that of the lowest face that was tried, (110). In rev-vdW-DF2's tests of this slab with Cl, CO and an adatom, a finer k-mesh than the energies' moved an energy of adsorption by up to 0.03 eV (1.5%), a wider cell (where the site was the same) by 0.010 eV (0.6%), and more held layers by 0.06 eV (3.7%), where the percentages are of those energies' mean size.", "method": "Plane-wave PAW DFT in our DFT code. rev-vdW-DF2 made the structures and vibrations, from starts that learned potentials proposed, and r²SCAN+rVV10, optB88-vdW and RPBE are single points on those structures. optB88-vdW is close kin to rev-vdW-DF2, so their agreement shows little, and RPBE has no dispersion, so it binds large fragments too weakly. A star marks what is adsorbed. Each fragment is alone in its cell on a clean face, where a film that grows is crowded and rough. Energies are electronic, with no zero-point energy unless they say so. The slab is Mo84, with its lowest 42 atoms held, in a cell of 1.20 nm² by 27.5 Å, with a dipole correction. Its k-mesh is 2×2 shifted for structures and 3×3 shifted for energies, which are extrapolated from a Gaussian smearing of 0.2 eV. Each energy had a search for lower electronic states. rev-vdW-DF2's also tested for a magnet, and the other methods have spin only where it found one. Wavenumbers are with the slab held still, so by the reduced mass the stretch of a bond to one of its atoms is too low, by up to about half where that atom is much the lighter. Reactants and products are each at their lowest found, and apart, from runs that aren't among those timed here. Atoms count as bonded within 1.22 times the sum of their covalent radii plus 0.1 Å, and hollows of different stacking aren't told apart.", "search": "The learned potential PET-MAD began 18 scans and 40 guesses with the bonds half made, and refined the lowest, which it also tried at 24 other places. Another learned potential climbed from 32 copies of the lowest tops. DFT tried 4 of the lowest paths, and a lower one may exist. Moves between sites and conformers are taken to be faster than the step. One calculator jumped between all these structures, which is the likely cause of any warning on its trajectory's energy.", "known_errors": ["Against 15 barriers of small molecules on Ru, Rh, Ir and NiAl, derived from measurements (three are those of functionals that match molecular beams, one of them RPBE), the mean absolute error was 0.41 eV (46% of the mean size) in rev-vdW-DF2, 0.50 (55%) in r²SCAN+rVV10, 0.35 (39%) in optB88-vdW and 0.16 (18%) in RPBE. On average rev-vdW-DF2 put the 7 from the gas 0.56 eV (77%) too low, the 5 splittings on the surface 0.29 eV (31%) too low and the 3 recombinations 0.28 eV (22%) too high. In rev-vdW-DF2, 29 differences between them of over 0.2 eV (0.87 on average) were 58% off, and 86% had the right sign. So rev-vdW-DF2 missed our pass mark (0.2 eV and 25%, with differences under 50% off and 85% right in sign). RPBE met it. Trends between faces are barely tested. No measured case had a halogen, a precursor or a large ligand, or was on Mo or a silicide.", "A random 162 steps were searched again on PET-MAD alone, about three times as hard and from another seed. In rev-vdW-DF2 its top was over 0.1 eV lower (about 14% of a typical barrier) in 24, and that much higher in 11. Only 10 of the lower ones were converged saddles that lead to the products, and those were at most 0.5 eV lower.", "As a test of the program alone, VASP made r²SCAN+rVV10 single points on the same structures for 1099 steps of smaller fragments without spin. Its barriers differed from our DFT code's by a mean 0.004 eV (0.6% of their mean size), and by at most 0.03."], "outcome": "The top is a saddle that was converged on DFT's forces, with a negative curvature along its mode. DFT relaxations from its two sides gave the structures before and after it. Those could stop at 0.05 eV/Å, so either may be a shelf and no true minimum.", "top_above_the_reactants_eV": {"rev-vdW-DF2": 0.95, "r²SCAN+rVV10": 1.06, "optB88-vdW": 1.0, "RPBE": 1.06, "range": "0.11 eV, 11% of their mean size (0.11 eV without RPBE)"}, "reaction_energy_eV": {"rev-vdW-DF2": -0.16, "r²SCAN+rVV10": -0.17, "optB88-vdW": -0.13, "RPBE": 0.14, "range": "0.31 eV, 207% of their mean size (0.04 eV without RPBE)", "signs": "differ, but only by RPBE's"}, "rates": {"about": "By transition-state theory, at kT/h over the highest in free energy of the top and the two sides, with no tunnelling, diffusion or count of equivalent paths. Where two fragments meet, a constant is per site, and is to be multiplied by both coverages. The adsorbate's atoms vibrate harmonically on a rigid slab, with imaginary modes and those under 50 cm⁻¹ raised to that, which understates the entropy of what is loosely bound.", "°C": [200, 300, 400], "forward": {"rev-vdW-DF2_zero_point_change_to_the_top_eV": -0.22, "rev-vdW-DF2_prefactor_over_the_top_at_300_°C_per_s": "2.0e+13", "log10_rate_constant_per_s": {"rev-vdW-DF2": [5.5, 6.9, 8.0], "r²SCAN+rVV10": [4.3, 5.9, 7.1], "optB88-vdW": [4.9, 6.5, 7.6], "RPBE": [4.3, 5.9, 7.1], "range": [1.2, 1.0, 0.9], "range_without_RPBE": [1.2, 1.0, 0.9]}}, "backward": {"rev-vdW-DF2_zero_point_change_to_the_top_eV": -0.04, "rev-vdW-DF2_prefactor_over_the_top_at_300_°C_per_s": "1.5e+13", "log10_rate_constant_per_s": {"rev-vdW-DF2": [1.8, 3.8, 5.3], "r²SCAN+rVV10": [0.5, 2.7, 4.3], "optB88-vdW": [1.6, 3.7, 5.2], "RPBE": [3.8, 5.5, 6.7], "range": [3.3, 2.8, 2.4], "range_without_RPBE": [1.3, 1.1, 1.0]}}}, "in_rev-vdW-DF2": {"apart": {"(CH3)3CNH*": "N to 2 Mo", "(CH3)3CN*": "N to 4 Mo", "H*": "H to 2 Mo"}, "along_the_path": {"before": {"eV_against_the_top_on_the_structures_mesh": -0.94, "parting_N14–H15_Å": 1.03, "bonded": "N to 2 Mo"}, "top": {"eV_against_the_top_on_the_structures_mesh": 0.0, "parting_N14–H15_Å": 1.51, "bonded": "N to 3 Mo; H to 1 Mo"}, "after": {"eV_against_the_top_on_the_structures_mesh": -1.13, "parting_N14–H15_Å": 3.31, "bonded": "N to 3 Mo; H to 2 Mo"}}, "at_the_top": {"bonds_to_the_slab_Å": {"N14–Mo(s)": [2.16, 2.23, 2.28], "H15–Mo(s)": [1.96]}, "own_bonds_Å": {"C1–C5": 1.53, "C5–C6": 1.53, "C5–C10": 1.53, "C5–N14": 1.5}, "bader_charge_e": -0.93, "bader_charges_e": {"C1": 0.02, "C5": 0.34, "C6": -0.03, "C10": 0.02, "N14": -1.14}, "work_function_eV": {"clean": 4.27, "with_it": 3.76}, "d_band_centre_of_the_bonded_atoms_when_clean_eV": -0.13, "largest_move_of_a_slab_atom_Å": 0.26, "wavenumbers_cm-1": "1345i 45 59 70 174 198 214 245 289 299 354 358 456 506 517 649 754 877 892 892 918 992 1002 1110 1145 1196 1201 1325 1333 1361 1396 1412 1418 1435 1444 1444 2849 2863 2919 2919 2952 2976 2984 2995 3003", "structure_Å": "C1 0.00 0.00 3.29; H2 1.02 0.33 3.03; H3 -0.14 0.09 4.37; H4 -0.09 -1.07 3.01; C5 -1.03 0.84 2.52; C6 -0.87 2.32 2.88; H7 0.16 2.67 2.68; H8 -1.07 2.51 3.95; H9 -1.59 2.94 2.31; C10 -2.45 0.38 2.87; H11 -2.62 -0.67 2.59; H12 -3.20 0.99 2.33; H13 -2.64 0.48 3.95; N14 -0.80 0.66 1.06; H15 0.62 0.96 0.62; Mo(s) -2.02 0.90 -0.70; Mo(s) -0.97 -1.34 0.07; Mo(s) -0.24 2.63 0.07"}}, "run_times": ["a search for a fragment's poses with the learned potential PET-MAD (99 atoms): 754 s on 16 vCPUs (Intel Xeon).", "a search for a step's saddles with the learned potential PET-MAD (99 atoms): 474 s on 16 vCPUs (AMD EPYC).", "rev-vdW-DF2 search for a saddle and its ends in our DFT code, with the learned potential PET-MAD choosing the steps, 2 runs (99 atoms): 1,016 to 1,954 s each on 16 vCPUs (AMD EPYC, Intel Xeon).", "rev-vdW-DF2 relaxation of a slab in our DFT code (84 atoms): 71 s on 16 vCPUs (Intel Xeon).", "rev-vdW-DF2 single point on a slab in our DFT code, with a search for lower electronic states, 3 runs (84 to 99 atoms): 73 to 606 s each on 16 vCPUs (AMD EPYC, Intel Xeon).", "r²SCAN+rVV10 single point on a slab in our DFT code, with a search for lower electronic states, 2 runs (84 to 99 atoms): 220 to 481 s each on 16 vCPUs (AMD EPYC, Intel Xeon).", "optB88-vdW single point on a slab in our DFT code, with a search for lower electronic states, 2 runs (84 to 99 atoms): 70 to 116 s each on 16 vCPUs (AMD EPYC).", "RPBE single point on a slab in our DFT code, with a search for lower electronic states, 2 runs (84 to 99 atoms): 80 to 111 s each on 16 vCPUs (AMD EPYC).", "searches for saddles and their ends with a learned potential, and not DFT (99 atoms): 25 s on one shared H100.", "rev-vdW-DF2 force constants of an adsorbate by finite differences in our DFT code, 3 runs (99 atoms): 908 to 1,866 s each on 16 vCPUs (AMD EPYC, Intel Xeon)."]}